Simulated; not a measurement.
{"step": "Al(CH3)2Br* → Al(CH3)2* + Br*", "face": "W(110)", "about": "Part of a network of reactions for the thermal atomic layer deposition of W on itself. The slab was cut from the crystal at rev-vdW-DF2's lattice (a = 3.172 Å), and is 6.7 Å thick, with its lowest 50% of atoms held. In rev-vdW-DF2's tests of this slab with Cl, CO and an adatom, a finer k-mesh than the energies' moved an energy of adsorption by up to 0.04 eV (2.1%), a wider cell (where the site was the same) by 0.010 eV (0.5%), and more held layers by 0.02 eV (0.8%), where the percentages are of those energies' mean size.", "method": "Plane-wave PAW DFT in our DFT code. rev-vdW-DF2 made the structures and vibrations, from starts that learned potentials proposed, and r²SCAN+rVV10, optB88-vdW and RPBE are single points on those structures. optB88-vdW is close kin to rev-vdW-DF2, so their agreement shows little, and RPBE has no dispersion, so it binds large fragments too weakly. A star marks what is adsorbed. Each fragment is alone in its cell on a clean face, where a film that grows is crowded and rough. Energies are electronic, with no zero-point energy unless they say so. The slab is W64, with its lowest 32 atoms held, in a cell of 1.14 nm² by 25 Å, with a dipole correction. Its k-mesh is 3×3 for structures and 3×3 for energies, which are extrapolated from a Gaussian smearing of 0.2 eV. Each energy had a search for lower electronic states. rev-vdW-DF2's also tested for a magnet, and the other methods have spin only where it found one. Wavenumbers are with the slab held still, so by the reduced mass the stretch of a bond to one of its atoms is too low, by up to about half where that atom is much the lighter. Reactants and products are each at their lowest found, and apart, from runs that aren't among those timed here. Free molecules and solids were relaxed in rev-vdW-DF2 too, in cells and meshes of their own, and each method has one cutoff for them and the slab. Atoms count as bonded within 1.22 times the sum of their covalent radii plus 0.1 Å, and hollows of different stacking aren't told apart.", "search": "The learned potential PET-MAD began 18 scans and 40 guesses with the bonds half made, and refined the lowest, which it also tried at 24 other places. Another learned potential climbed from 32 copies of the lowest tops. DFT tried 2 of the lowest paths, and a lower one may exist. Moves between sites and conformers are taken to be faster than the step. One calculator jumped between all these structures, which is the likely cause of any warning on its trajectory's energy.", "known_errors": ["Against 15 barriers of small molecules on Ru, Rh, Ir and NiAl, derived from measurements (three are those of functionals that match molecular beams, one of them RPBE), the mean absolute error was 0.41 eV (46% of the mean size) in rev-vdW-DF2, 0.50 (55%) in r²SCAN+rVV10, 0.35 (39%) in optB88-vdW and 0.16 (18%) in RPBE. On average rev-vdW-DF2 put the 7 from the gas 0.56 eV (77%) too low, the 5 splittings on the surface 0.29 eV (31%) too low and the 3 recombinations 0.28 eV (22%) too high. In rev-vdW-DF2, 29 differences between them of over 0.2 eV (0.87 on average) were 58% off, and 86% had the right sign. So rev-vdW-DF2 missed our pass mark (0.2 eV and 25%, with differences under 50% off and 85% right in sign). RPBE met it. Trends between faces are barely tested. No measured case had a halogen, a precursor or a large ligand, or was on Mo or a silicide.", "In all 26 whole reactions that were checked against tabulated enthalpies (of metal halides, carbonyls and RuO₄), all four methods put the way from the gaseous precursor to the film too far uphill, by a mean 1.6 to 1.9 eV a molecule (47% to 57% of the mean size). Their spread doesn't show this error, and how it's shared among the steps is unknown.", "A random 162 steps were searched again on PET-MAD alone, about three times as hard and from another seed. In rev-vdW-DF2 its top was over 0.1 eV lower (about 14% of a typical barrier) in 24, and that much higher in 11. Only 10 of the lower ones were converged saddles that lead to the products, and those were at most 0.5 eV lower.", "As a test of the program alone, VASP made r²SCAN+rVV10 single points on the same structures for 1099 steps of smaller fragments without spin. Its barriers differed from our DFT code's by a mean 0.004 eV (0.6% of their mean size), and by at most 0.03."], "outcome": "In DFT a rough band between a minimum of the reactants and one of the products showed no saddle above both, so the top is the highest minimum on it.", "top_above_the_free_molecule_eV": {"rev-vdW-DF2": -2.46, "r²SCAN+rVV10": -2.84, "optB88-vdW": -2.35, "RPBE": -1.27, "range": "1.57 eV, 70% of their mean size (0.49 eV without RPBE)", "signs": "agree"}, "rates": {"about": "By transition-state theory, at kT/h over the highest in free energy of the top and the two sides, with no tunnelling, diffusion or count of equivalent paths. Where two fragments meet, a constant is per site, and is to be multiplied by both coverages. The adsorbate's atoms vibrate harmonically on a rigid slab, with imaginary modes and those under 50 cm⁻¹ raised to that, which understates the entropy of what is loosely bound.", "°C": [200, 300, 400], "backward": {"rev-vdW-DF2_zero_point_change_to_the_top_eV": 0.0, "rev-vdW-DF2_prefactor_over_the_top_at_300_°C_per_s": "8.2e+12", "log10_rate_constant_per_s": {"rev-vdW-DF2": [10.8, 11.3, 11.6], "r²SCAN+rVV10": [10.6, 11.1, 11.4], "optB88-vdW": [11.0, 11.4, 11.7], "RPBE": [10.1, 10.7, 11.1], "range": [0.9, 0.7, 0.6], "range_without_RPBE": [0.4, 0.3, 0.3]}}}, "in_rev-vdW-DF2": {"apart": {"Al(CH3)2*": "Al to 4 W; C to 1 W", "Br*": "Br to 3 W"}, "along_the_path": {"before": {"eV_against_the_top_on_the_structures_mesh": 0.0, "parting_Al1–Br2_Å": 3.3, "bonded": "Al to 3 W; Br to 3 W; C to 1 W"}, "top": {"eV_against_the_top_on_the_structures_mesh": 0.0, "parting_Al1–Br2_Å": 3.3, "bonded": "Al to 3 W; Br to 3 W; C to 1 W"}, "after": {"eV_against_the_top_on_the_structures_mesh": -0.16, "parting_Al1–Br2_Å": 4.78, "bonded": "Al to 4 W; Br to 3 W; C to 1 W"}}, "at_the_top": {"bonds_to_the_slab_Å": {"Al1–W(s)": [2.63, 2.76, 3.12], "Br2–W(s)": [2.68, 2.72, 2.77], "C7–W(s)": [2.54]}, "own_bonds_Å": {"Al1–C3": 1.97, "Al1–C7": 2.05}, "bader_charge_e": -0.09, "bader_charges_e": {"Al1": 1.82, "Br2": -0.52, "C3": -0.71, "C7": -0.75}, "work_function_eV": {"clean": 5.02, "with_it": 4.52}, "d_band_centre_of_the_bonded_atoms_when_clean_eV": 0.0, "largest_move_of_a_slab_atom_Å": 0.13, "wavenumbers_cm-1": "22 77 79 84 92 105 136 143 159 209 242 264 436 491 612 631 644 679 1161 1174 1301 1367 1392 1401 2748 2921 2931 2992 3003 3028", "structure_Å": "Al1 0.00 0.00 2.31; Br2 1.07 -3.12 2.15; C3 -0.84 -0.18 4.08; H4 -0.88 0.80 4.58; H5 -0.26 -0.86 4.72; H6 -1.86 -0.56 4.00; C7 1.99 0.38 2.63; H8 2.29 -0.52 3.20; H9 1.85 1.23 3.33; H10 2.90 0.68 2.06; W(s) -0.28 -2.14 0.05; W(s) -1.15 0.42 -0.01; W(s) 1.62 0.45 0.13; W(s) 0.70 -4.79 0.03; W(s) 2.56 -2.19 0.01"}}, "notes": ["Al(CH3)2Br* has no energy, as it relaxed to Al(CH3)2* + Br*.", "No barrier was sought between the gas and its adsorbed state."], "run_times": ["a search for a fragment's poses with the learned potential PET-MAD (74 atoms): 631 s on 16 vCPUs (Intel Xeon).", "a search for a step's saddles with the learned potential PET-MAD (74 atoms): 684 s on 16 vCPUs (Intel Xeon).", "rev-vdW-DF2 search for a saddle and its ends in our DFT code, with the learned potential PET-MAD choosing the steps (74 atoms): 3,120 s on 16 vCPUs (Intel Xeon).", "rev-vdW-DF2 relaxation of a slab in our DFT code (64 atoms): 78 s on 16 vCPUs (Intel Xeon).", "rev-vdW-DF2 single point on a slab in our DFT code, with a search for lower electronic states, 3 runs (64 to 74 atoms): 122 to 603 s each on 16 vCPUs (AMD EPYC, Intel Xeon).", "r²SCAN+rVV10 single point on a slab in our DFT code, with a search for lower electronic states, 2 runs (64 to 74 atoms): 151 to 545 s each on 16 vCPUs (AMD EPYC, Intel Xeon).", "optB88-vdW single point on a slab in our DFT code, with a search for lower electronic states, 2 runs (64 to 74 atoms): 45 to 54 s each on 16 vCPUs (AMD EPYC).", "RPBE single point on a slab in our DFT code, with a search for lower electronic states, 2 runs (64 to 74 atoms): 29 to 67 s each on 16 vCPUs (AMD EPYC).", "searches for saddles and their ends with a learned potential, and not DFT (74 atoms): 22 s on one shared H100.", "rev-vdW-DF2 force constants of an adsorbate by finite differences in our DFT code, 2 runs (74 atoms): 1,166 to 2,628 s each on 16 vCPUs (Intel Xeon)."]}